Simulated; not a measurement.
{"formula": "PbCuSF", "space_group": "P4/nmm", "property": "relaxed structure and formation energy", "method": {"name": "r²SCAN", "program": "dft", "known_error": "On compounds other than oxides and halides in our tests, it missed measured formation enthalpies by 0.06 eV per atom and volumes by 1.6% on average. Its competing phases and elements may have used any of our builds. Put on one zero, their energies agreed within 0.13 meV per atom in nine of ten, but about one magnetic run in fifty ended in another state."}, "notes": ["A learned potential took the relaxation's first steps, and DFT finished it. No distortion of lower symmetry was looked for, except any that an order of spins or orbitals brings, so the crystal may be unstable against one.", "The values with spin–orbit coupling rest on a further run, with no atom moved. All the others leave it out. In our tests on four compounds of Pb, formation energies lay 0.12 eV per atom below measured enthalpies on average without the coupling, and 0.03 below with it.", "The hull is built from a list of measured and predicted phases of these elements, in the same method. Most of those were relaxed by a learned potential and then loosely by DFT, which in a few left the potential's cell as it was.", "In our tests the cohesive energies of 22 transition metals missed by 0.4 eV per atom on average, and a compound carries its elements' errors in proportion.", "Without spin–orbit coupling, which lowers free atoms of Tl, Pb, Bi and Po, the cohesive energy is too high.", "The formation energy is relative to fcc Pb, fcc Cu, orthorhombic S₈ and F₂ molecules.", "Our list of phases has no other structure of this formula, so none was compared.", "r²SCAN puts Cu's and Ag's filled d levels too high, so such a compound's gap is typically 0.6 to 1.1 eV too narrow, and can close.", "With spin–orbit coupling a gap in r²SCAN is usually too narrow, so it needn't be nearer the real one than the gap without."], "values": {"formation_energy_eV_per_atom": -1.195, "energy_above_hull_meV_per_atom": 13, "cohesive_energy_eV_per_atom": 3.83, "band_gap_eV": 1.32, "gap_is_direct": false, "least_direct_gap_eV": 1.49, "density_g_per_cm3": 7.82, "volume_Å3_per_atom": 17.09, "magnetic_order": "none", "formation_energy_with_spin_orbit_eV_per_atom": -1.114, "band_gap_with_spin_orbit_eV": 1.06, "least_direct_gap_with_spin_orbit_eV": 1.32, "dimensions_of_bonding": 3, "is_polar": false, "nearest_neighbours_Å": {"Cu–S": 2.41, "Pb–F": 2.51}, "neighbours": {"Pb": "4 F at 2.51 Å and 4 S at 3.15 Å [PbF₄S₄ square antiprism]", "Cu": "4 S at 2.41 Å and 4 Cu at 2.78 Å [CuS₄ tetrahedron]", "S": "4 Cu at 2.41 Å and 4 Pb at 3.15 Å", "F": "4 Pb at 2.51 Å"}, "shortest_distances_of_other_pairs_Å": {"Pb–Cu": 3.46, "Pb–Pb": 3.94}, "lowest_mixture_of_other_formulas": [{"formula": "PbF2", "space_group": "Fm-3m", "share_of_atoms": 0.375, "formation_energy_eV_per_atom": -2.557, "structure_is_from": "the Materials Project"}, {"formula": "Cu3S2", "space_group": "P-42_1m", "share_of_atoms": 0.312, "formation_energy_eV_per_atom": -0.267, "structure_is_by_analogy": true}, {"formula": "PbS", "space_group": "Fm-3m", "share_of_atoms": 0.25, "formation_energy_eV_per_atom": -0.666, "structure_is_from": "the Materials Project"}, {"formula": "Cu", "share_of_atoms": 0.062}], "energy_above_that_mixture_meV_per_atom": 13}, "structure": {"origin_choice": 2, "cell": {"a": 3.937, "c": 8.819}, "sites": [["Pb", "2c", 0.25, 0.25, 0.3232], ["Cu", "2a", 0.75, 0.25, 0], ["S", "2c", 0.25, 0.25, 0.8431], ["F", "2b", 0.75, 0.25, 0.5]], "relaxed_in": "r²SCAN", "before_relaxation": {"source": "a calculated one, made by putting other elements into a structure from the Materials Project or the Crystallography Open Database and relaxing it with the learned potential PET-OMat", "space_group": "P4/nmm", "origin_choice": 2, "cell": {"a": 3.968, "c": 8.906}, "sites": [["Pb", "2c", 0.25, 0.25, 0.3213], ["Cu", "2a", 0.75, 0.25, 0], ["S", "2c", 0.25, 0.25, 0.8435], ["F", "2b", 0.75, 0.25, 0.5]]}}, "notes_on_the_results": {"notes": ["Through its 4 S and 4 F, Pb shares faces with 4 Pb, edges with 4 Pb and 4 Cu, and corners with 4 Pb and 8 Cu. Through its 4 S, Cu shares edges with 4 Pb and 4 Cu, and corners with 8 Pb and 4 Cu (Cu–S–Cu 110°).", "The strongest bonds, judged by their lengths, form layers, but the longer bonds between those, of which the shortest is Pb–S at 3.15 Å, add up to enough for the network to count as three-dimensional.", "No moments survive from a start with parallel spins.", "The band gap is indirect, from a point near k = (0.13, 0.13, 0.46) to Z. At their nearest, the two edges' k-points lie 0.30 Å⁻¹ apart. The least direct gap lies at Z. Here k is in the reciprocal axes of the conventional cell."]}, "run_times": {"relaxation_and_ground_state": ["The learned potential PET-MAD, first guess at the structure, which DFT may not use (8 atoms): 17 s on 4 vCPUs (AMD EPYC).", "r²SCAN single point, 2 runs (8 atoms): 9 s (75 k-points) and 10 s (64 k-points, spin-polarised) on 4 vCPUs (Intel Xeon).", "r²SCAN relaxation, 2 runs (8 atoms): 14 s (64 k-points, 6 steps) and 24 s (294 k-points, 5 steps) on 4 vCPUs (Intel Xeon).", "r²SCAN single point with band energies, 3 runs (8 atoms, 64 k-points): from 8 s (bands at 6 k-points) to 16 s (bands at 65 k-points) on 4 vCPUs (Intel Xeon), summing to 34 s.", "r²SCAN+SOC single point with band energies (8 atoms, 75 k-points, bands at 12 k-points): 22 s on 4 vCPUs (Intel Xeon).", "r²SCAN+SOC single point with band energies (8 atoms, 75 k-points, with a search for the band edges over many further k-points): 12 s on 16 vCPUs (Intel Xeon).", "Together these used 12 vCPU-minutes."]}}